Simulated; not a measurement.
{"formula": "IrSeBr", "space_group": "P3m1", "property": "one free layer's structure and bands, and the energy to peel it off the crystal", "method": {"name": "r²SCAN+rVV10, with HSE06 for the gap that is marked so", "program": "dft", "known_error": "In our tests its exfoliation energies lay within the wide scatter of measurements for three crystals and 35% under the one measurement for a fourth, the gaps of 11 monolayers were on average a fifth narrower than tunnelling spectra give on a substrate (which itself narrows them), and the ionisation energies of three dichalcogenides were within 0.15 eV of the usual values on a substrate, so that with the narrow gaps their affinities came out 0.4 to 0.6 eV too large, while wide-gap BN's ionisation energy was 1.5 eV too small. Those tests were all without HSE06."}, "notes": ["A layer's two faces differ, and the crystal's layers all point one way, so the free layer's energy includes that of the field across it, which the crystal lacks.", "The layer is polar, so its ionisation energies and affinities are for its lower face and then its upper one, by the heights in its structure.", "The layer's other figures leave out spin–orbit coupling.", "The shortest contact between the crystal's layers is Se–Br.", "The layer was relaxed with about 14 Å of vacuum between its images, keeping its symmetry, and wasn't tested for distortions or unstable vibrations. Its cell is converged to about 0.3% by its stress, with any steps made between relaxations in fixed cells.", "The space group and the ground state are the bulk crystal's, as are the sizes of the errors in the later notes, though their warnings about the method hold for the layer too.", "The remaining notes are on the crystal's structure and ground state.", "In our tests on compounds of Rh, Ir, Pd, Pt or Au with oxygen or a halogen, the gap in r²SCAN+rVV10 was typically 30 to 50% narrower than HSE06's, which may itself be too wide.", "With spin–orbit coupling a gap in r²SCAN+rVV10 is usually too narrow, so it needn't be nearer the real one than the gap without."], "caution": "Some of these results are doubtful; see the notes after them.", "structure": {"free_layer": {"layer_group_in_its_standard_setting": "p3m1", "cell": {"a": 3.608, "b": 3.608, "gamma": 120.0}, "columns": ["element", "x", "y", "height_Å"], "atoms": [["Ir", 0.0, 0.0, -0.183], ["Se", 0.6667, 0.3333, -1.429], ["Br", 0.3333, 0.6667, 1.429]], "relaxed_in": "r²SCAN+rVV10"}, "bulk_crystal": {"cell": {"a": 3.626, "c": 5.955}, "sites": [["Ir", "1a", 0, 0, 0], ["Se", "1b", "1/3", "2/3", 0.2079], ["Br", "1c", "2/3", "1/3", 0.7334]], "relaxed_in": "r²SCAN+rVV10", "starting_structure": "a calculated one from the Alexandria database"}}, "values": {"exfoliation_energy_meV_per_Å2": 18.5, "exfoliation_energy_meV_per_atom": 70, "layer_band_gap_eV": 2.0, "layer_gap_is_direct": false, "layer_least_direct_gap_eV": 2.22, "layer_valence_top_at": "a point 0.3 of the way from Γ to K", "layer_conduction_bottom_at": "a point 0.8 of the way from Γ to K", "layer_band_gap_hse06_eV": 2.79, "layer_band_gap_with_spin_orbit_eV": 1.65, "layer_ionisation_energy_eV": [5.73, 5.47], "layer_electron_affinity_eV": [3.72, 3.47], "layer_step_in_vacuum_level_eV": 0.25, "layer_magnetic_order": "none", "layer_thickness_between_outermost_nuclei_Å": 2.86, "layer_strain_when_freed_percent": -0.5, "layer_spacing_in_the_crystal_Å": 5.95, "shortest_contact_between_layers_Å": 3.77}, "ground_state": {"method": "r²SCAN+rVV10", "program": "dft", "energy_above_hull_meV_per_atom": 54, "magnetic_order": "none"}, "notes_on_the_results": {"notes": ["Where the edges lie is less sure than the gap, since other valleys may come close.", "In HSE06, by the DFT code, at the same positions and without spin–orbit coupling or a dipole correction, the layer's gap is 2.79 eV, indirect by 0.21 eV. The crystal's gap in HSE06 is 2.19 eV.", "In the DFT code's r²SCAN+rVV10, with no dipole correction, the layer's gap is 1.65 eV with spin–orbit coupling and 2.01 eV without.", "The remaining notes are on the crystal's structure and ground state.", "The crystal's relaxation began in space group Cm with 3 atoms in the primitive cell, and ended within 0.03 Å of the higher symmetry of space group P3m1."]}, "run_times": {"this_property": ["r²SCAN+rVV10 single point, 7 runs (3 atoms): from 6 s (245 k-points) to 10 s (36 k-points, cell with vacuum) on 4 vCPUs (Intel Xeon), summing to 56 s.", "r²SCAN+rVV10 relaxation in a fixed cell, 3 runs (3 atoms, 49 k-points, cell with vacuum, 5 steps): 12 to 13 s each on 4 vCPUs (Intel Xeon), summing to 38 s.", "r²SCAN+rVV10 single point with band energies, 8 runs (3 atoms, 49 k-points, cell with vacuum): from 7 s (bands at 15 k-points) to 13 s (bands at 40 k-points) on 4 vCPUs (Intel Xeon), summing to 72 s.", "HSE06 single point with band energies, 2 runs (3 atoms): 17 s (288 k-points, bands at 3 k-points) and 42 s (98 k-points, bands at 8 k-points, cell with vacuum) on 16 vCPUs (Intel Xeon).", "r²SCAN+rVV10+SOC single point with band energies (3 atoms, 36 k-points, bands at 14 k-points, cell with vacuum): 11 s on 4 vCPUs (Intel Xeon).", "r²SCAN+rVV10+SOC single point with band energies (3 atoms, 36 k-points, with a search for the band edges over many further k-points, cell with vacuum): 10 s on 16 vCPUs (Intel Xeon).", "Together these used 30 vCPU-minutes."]}}